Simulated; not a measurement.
{"formula": "BaO2", "space_group": "C2/c", "property": "Bader charges", "method": {"name": "r²SCAN, with Bader's analysis of the density", "program": "our DFT code", "known_error": "In our tests on over 100 crystals, our DFT code's and VASP's mean charges of an element differed by 0.01 e in the median, and by about 0.3 e at most, in perchlorates, where our DFT code's match a calculation with all the electrons."}, "notes": ["A Bader charge is not an oxidation state: in a salt it's usually smaller, and in an alloy it also counts how the atoms share the space.", "Our own script averages the atoms' charges, and gives any maximum of the density on a bond between two like atoms of a non-metal or metalloid to those atoms.", "The remaining notes are on the crystal's structure and ground state.", "The gap in r²SCAN is typically 20 to 30% too narrow, by our tests."], "structure": {"cell": {"a": 6.978, "b": 4.308, "c": 6.764, "beta": 101.95}, "sites": [["Ba", "4e", 0, 0.1712, 0.25], ["O", "8f", 0.1882, 0.371, 0.9433]], "relaxed_in": "r²SCAN", "starting_structure": "a calculated one from the Alexandria database"}, "values": {"mean_charges_e": {"Ba": 1.6, "O": -0.8}, "mean_basin_volumes_Å3": {"Ba": 22.8, "O": 13.4}}, "ground_state": {"method": "r²SCAN", "program": "our DFT code", "energy_above_hull_meV_per_atom": 32, "magnetic_order": "none"}, "notes_on_the_results": {"notes": ["The remaining notes are on the crystal's structure and ground state.", "The crystal lies 32 meV per atom above another structure of this formula, a measured one (COD 9013413) in space group I4/mmm."]}, "run_times": {"this_property": ["Our DFT code, r²SCAN single point with Bader charges (6 atoms, 405 k-points): 9 s on 4 vCPUs (AMD EPYC)."]}}